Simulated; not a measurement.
{"formula": "Co3PdGa4", "space_group": "Pmmm", "property": "Bader charges", "method": {"name": "r²SCAN, with Bader's analysis of the density", "program": "our DFT code", "known_error": "In our tests on over 100 crystals, our DFT code's and VASP's mean charges of an element differed by 0.01 e in the median, and by about 0.3 e at most, in perchlorates, where our DFT code's match a calculation with all the electrons."}, "notes": ["Sites are numbered by element in the order of the structure's list, and are given only where an element's atoms differ by 0.05 e or more.", "A Bader charge is not an oxidation state: in a salt it's usually smaller, and in an alloy it also counts how the atoms share the space.", "Our own script averages the atoms' charges, and gives any maximum of the density on a bond between two like atoms of a non-metal or metalloid to those atoms.", "Electrons between the atoms, as in an electride, count as an atom's unless the density has a maximum there.", "The remaining notes are on the crystal's structure and ground state.", "r²SCAN puts the magnetic metals Cr, Fe and Co too low in energy beside many of their compounds, so one that has been made can seem unstable, most of all where that element is among its competing phases.", "r²SCAN can give a metal moments that are too large, or that the real one lacks, and can choose the wrong order."], "caution": "The crystal's structure or ground state is in some doubt; see the notes after the results.", "values": {"mean_charges_e": {"Co": -0.27, "Pd": -0.67, "Ga": 0.37}, "charges_of_unlike_sites_e": {"Co1": -0.35, "Co2": -0.23, "Ga1": 0.32, "Ga2": 0.44, "Ga3": 0.35}, "mean_basin_volumes_Å3": {"Co": 12.3, "Pd": 15.9, "Ga": 11.8}}, "structure": {"cell": {"a": 2.87, "b": 4.182, "c": 8.347}, "sites": [["Co", "1a", 0, 0, 0], ["Co", "2r", 0, 0.5, 0.2507], ["Pd", "1c", 0, 0, 0.5], ["Ga", "1f", 0.5, 0.5, 0], ["Ga", "1h", 0.5, 0.5, 0.5], ["Ga", "2s", 0.5, 0, 0.2348]], "relaxed_in": "r²SCAN", "starting_structure": "a calculated one from the Alexandria database"}, "ground_state": {"method": "r²SCAN", "program": "our DFT code", "energy_above_hull_meV_per_atom": 55, "magnetic_order": "antiferromagnetic", "kind_of_order_is_decided_in_this_method": false}, "notes_on_the_results": {"notes": ["The remaining notes are on the crystal's structure and ground state.", "The magnetic order is undecided, since the lowest states are too close to rank with confidence.", "Against the structure on which the magnetic orders were first compared, the lowest one's relaxation strains the crystal by up to 2.8%."]}, "run_times": {"this_property": ["Our DFT code, r²SCAN single point with Bader charges (16 atoms, 480 k-points, spin-polarised): 2.4 min on 16 vCPUs (Intel Xeon)."]}}